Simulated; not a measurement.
{"formula": "SiAs", "space_group": "C2/m", "property": "point defect", "of": {"defect": "Ge on As's site", "site": ["As", "4i", 0.3342, 0, 0.3282]}, "method": {"name": "HSE06 supercell at one k-point, with the atoms held where r²SCAN+rVV10 left them after a search in PBEsol, and corrected for its size", "program": "VASP 6.6.1, with our DFT code for the band gap and the permittivities, and pydefect 0.10.1 for the correction", "known_error": "Only two deep acceptors' levels were checked, which were 0.06 and 0.13 eV deeper than measured."}, "notes": ["Charges from +1 to −1 were calculated, in a supercell of 48 atoms whose images lie 9.8 Å apart. There, at one mean-value k-point, away from Γ, VASP relaxed nine defect structures with PBEsol, and then, with r²SCAN+rVV10, the best at each charge that the defect held. A relaxation stops, often at its first step in the second functional, once it is predicted to gain under 4 meV more in the first or 8 meV in the second, and that gain is counted. One that runs out of steps may have up to 50 meV left. The size correction (after Kumagai and Oba) uses a static permittivity of 7.7 to 11.7 by axis. Of three sites it is on the one that is lowest at a charge of −1, by 0.03 and 0.08 eV in PBEsol. Its other charges were started only there, and on another site its levels may differ.", "Only the nearest neighbours are listed, so longer bonds may be left out.", "The remaining notes are on the crystal's structure and ground state.", "The gap in r²SCAN+rVV10 is typically 20 to 30% too narrow, by our tests."], "structure": {"cell": {"a": 16.235, "b": 3.67, "c": 9.63, "beta": 107.04}, "sites": [["Si", "4i", 0.0665, 0, 0.0901], ["Si", "4i", 0.2629, 0, 0.7063], ["Si", "4i", 0.368, 0, 0.5853], ["As", "4i", 0.0383, 0, 0.322], ["As", "4i", 0.3342, 0, 0.3282], ["As", "4i", 0.3496, 0, 0.9524]], "relaxed_in": "r²SCAN+rVV10", "starting_structure": "a calculated one from the Open Quantum Materials Database"}, "values": {"host_band_gap_eV": 1.52, "stable_charges": [0, -1], "transition_levels": [{"charges": "0/-1", "above_valence_band_eV": 0.29, "below_conduction_band_eV": 1.23}]}, "ground_state": {"method": "r²SCAN+rVV10", "program": "our DFT code", "energy_above_hull_meV_per_atom": 0, "magnetic_order": "none"}, "notes_on_the_results": {"notes": ["VASP then ran HSE06 on three of the defect's structures and on the perfect cell, with the atoms held. Those are the states that were stable in r²SCAN or might become so, and the hybrid hasn't tested any other charge. The valence-band top is the perfect cell's highest level, moved by r²SCAN's step from its k-point to the true top, and the gap of 1.5 eV is HSE06's by our DFT code.", "As the Fermi level rises through the gap, the defect's charge goes from 0 to −1. (0/−1) lies 0.29 eV above the valence-band top and 1.23 eV below the conduction-band bottom. No positive state was found to be stable in the gap (though the crossing (+1/0) lies only 0.14 eV inside the valence band).", "Counting from the valence-band top, the study from r²SCAN+rVV10's energies, in the same gap, has (0/−1) at 0.28 eV.", "At a charge of −1, it has 3 Si at 2.42 Å, where As had 3 Si at 2.38 Å, and lies 0.3 Å off the site. At a charge of 0, with one unpaired electron and 50% of the atoms' spin on one Ge, it has 3 Si at 2.38 Å, where As had 3 Si at 2.38 Å."]}, "run_times": {"this_property": ["Our DFT code, r²SCAN single point, 2 runs (12 atoms): 6 s (36 k-points) and 26 s (144 k-points) on 4 vCPUs (Intel Xeon).", "Our DFT code, r²SCAN single point with band energies, 5 runs (12 atoms): from 7 s (36 k-points, bands at 15 k-points) to 22 s (36 k-points, bands at 90 k-points) on 4 vCPUs, summing to 61 s.", "Our DFT code, HSE06 single point with band energies (12 atoms, 60 k-points, bands at 4 k-points): 1.9 min on 16 vCPUs (AMD EPYC).", "Our DFT code, r²SCAN DFPT Γ-point phonons, permittivity and Born charges with their ground state (12 atoms, 96 k-points, further k-points of its own for the field's response): 77 s on 16 vCPUs (AMD EPYC).", "pydefect, finite-size charge corrections, 10 runs: 2 to 3 s each on 4 vCPUs (AMD EPYC), summing to 25 s.", "Its runs, timed or not, include those on the perfect crystal, and the semilocal search for the defect's structures."]}}